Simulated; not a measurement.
{"formula": "GeO2", "space_group": "C222_1", "property": "elastic stiffness", "method": {"name": "r²SCAN, from the stresses under small strains with the atoms relaxed, at 0 K", "program": "dft", "known_error": "In our tests of r²SCAN on semiconductors and insulators without moments, the bulk modulus was typically 6% from the measured one (167 crystals), and the shear modulus 4%, mostly too high (57)."}, "notes": ["The remaining notes are on the crystal's structure and ground state.", "The gap in r²SCAN is typically 20 to 30% too narrow, by our tests."], "caution": "Some of these results are doubtful; see the notes after them.", "structure": {"cell": {"a": 5.017, "b": 9.028, "c": 8.578}, "sites": [["Ge", "8c", 0.1165, 0.1622, 0.4367], ["O", "4a", 0.7284, 0, 0], ["O", "4b", 0, 0.1375, 0.25], ["O", "8c", 0.1443, 0.1981, 0.9338]], "relaxed_in": "r²SCAN", "starting_structure": "a calculated one from the Alexandria database"}, "values": {"bulk_modulus_GPa": null, "shear_modulus_GPa": null, "young_modulus_GPa": null, "poisson_ratio": null, "elastically_stable": null, "elastic_constants_GPa": null, "density_g_per_cm3": 3.58}, "measured": ["Measured on GeO2 (α): density 6.239 g/cm³.", "Measured on GeO2 (amorphous): density 3.604 g/cm³.", "Measured on GeO2 (tetragonal, P42/mnm): density 6.239 g/cm³ (298 K)."], "ground_state": {"method": "r²SCAN", "program": "dft", "energy_above_hull_meV_per_atom": 100, "magnetic_order": "none"}, "notes_on_the_results": {"notes": ["A strain of about 1% moves atoms by up to 0.99 Å, and that cell ends about 9 meV per atom below the relaxed crystal. So the crystal is unstable, or only a small barrier keeps it from a lower structure, and there are no reliable elastic constants. Atoms of the site O3, counting that element's sites in the structure's order, move furthest, one of them roughly along [101], under the strain ε₁ = −1%, ε₄ = −1.5% (x along a and y in the plane of a and b).", "A linear fit to the stresses all the same gives, in GPa, C₁₁ = 60.1, C₁₂ = 17.1, C₁₃ = 2.5, C₂₂ = 60.8, C₂₃ = 21.8, C₃₃ = 50.9, C₄₄ = 92.9, C₅₅ = 8.0, C₆₆ = 12.1 (atoms relaxed under strains of about 1%, x along a and y in the plane of a and b). Hill's mean of those gives a bulk modulus of 27.7 GPa and a shear modulus of 23.5 GPa. These numbers may be far off, and don't count as results.", "That fit includes the lower structure's stress, so its numbers aren't this crystal's.", "The remaining notes are on the crystal's structure and ground state.", "The crystal lies 100 meV per atom above another structure of this formula, one from the Materials Project in space group P4_2/mnm."]}, "run_times": {"this_property": ["r²SCAN relaxation in a fixed cell for the elastic constants, 6 runs (12 atoms, 108 k-points): from 17 s (6 steps) to 34 s (9 steps) on 16 vCPUs (Intel Xeon), summing to 2.7 min."]}}